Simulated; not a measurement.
{"formula": "CuSnF6", "space_group": "C2/c", "property": "band gap", "method": {"name": "HSE06, without phonons or spin–orbit coupling, but for the values that name the coupling", "program": "dft", "known_error": "In our tests on 44 magnetic insulators of 3d metals, HSE06 missed the measured gap, mostly an edge of absorption, by 0.7 eV on average, and was usually too wide."}, "notes": ["The least direct gap is taken within one spin.", "Excitations within a partly filled d shell can absorb light far below this gap.", "That is with the moments along c, and is only an estimate, since a magnet's band edges may be other states in the two methods.", "Coordinates of k are in the reciprocal axes of the conventional cell.", "The remaining notes are on the crystal's structure and ground state.", "r²SCAN can choose the wrong magnetic order, or give one to a crystal that really has none."], "caution": "The crystal's structure or ground state is in some doubt; see the notes after the results.", "structure": {"cell": {"a": 5.052, "b": 8.542, "c": 9.515, "beta": 94.5}, "sites": [["Cu", "4e", 0, 0.3278, 0.25], ["Sn", "4a", 0, 0, 0], ["F", "8f", 0.1371, 0.1676, 0.3775], ["F", "8f", 0.1607, 0.1538, 0.8835], ["F", "8f", 0.166, 0.4864, 0.3732]], "relaxed_in": "r²SCAN", "starting_structure": "a calculated one from the Alexandria database"}, "values": {"band_gap_eV": 4.41, "gap_type": "indirect", "valence_top_at": "Γ", "conduction_bottom_at": "zone-boundary point k = (0, 1, 0)", "least_direct_gap_eV": 4.54, "least_direct_gap_at": "zone-boundary point k = (0, 1, 0)", "band_gap_with_spin_orbit_eV": 4.4, "sizes_of_the_largest_moments_within_atomic_spheres_μB": {"Cu": 0.85}}, "ground_state": {"method": "r²SCAN", "program": "dft", "energy_above_hull_meV_per_atom": 7, "band_gap_eV": 1.04, "band_gap_with_spin_orbit_eV": 1.04, "magnetic_order": "ferromagnetic", "kind_of_order_is_decided_in_this_method": false}, "notes_on_the_results": {"notes": ["Both edges belong to the minority spin.", "The gap with spin–orbit coupling is HSE06's, less the 0.01 eV that the coupling takes from the gap in r²SCAN on this structure.", "The remaining notes are on the crystal's structure and ground state.", "The crystal's relaxation began in space group P-31c with 16 atoms in the primitive cell, and didn't keep that symmetry.", "The crystal lies 7 meV per atom above another structure of this formula, a measured one (COD 8103869) in space group P-1.", "The magnetic order is undecided, since the lowest states are too close to rank with confidence.", "The gap depends on the order: in r²SCAN and on the same k-points, another state, with opposed spins and no net moment, has a gap that is 0.18 eV wider."]}, "run_times": {"this_property": ["HSE06 single point with band energies (16 atoms, 32 k-points, bands at 4 k-points, spin-polarised): 34 s on 16 vCPUs (AMD EPYC)."]}}